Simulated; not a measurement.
{"formula": "Nb3Ge", "space_group": "Pm-3n", "property": "shifts of the vibrations at Γ with pressure", "method": {"name": "harmonic modes at Γ, from force constants by displacements in r²SCAN, in cells with 2% less and more volume, with the shape and atoms relaxed, in the same magnetic order", "program": "The DFT code, with our own scripts for the modes and their slopes", "known_error": "In our only test on a metal, Sb, the slope was nearly twice the measured one, while in 14 insulators without moments, half of 62 measured slopes, all under 10 cm⁻¹ per GPa, were met within 0.4."}, "notes": ["A Grüneisen parameter is −d ln ν/d ln V, and a slope is that times the frequency over the bulk modulus, both at zero pressure and 0 K.", "A line whose frequency is imaginary or zero is given no shift.", "In our tests, two codes' Grüneisen parameters differed by up to 0.15 for lines above 170 cm⁻¹, and mostly by up to 0.4 for those from 90 to 150, and none under 90 was compared. For a line near 90 cm⁻¹ that pressure softens fast, they were −5.9 and −4.4.", "A negative frequency is an imaginary one.", "The k-points can move a metal's low modes far: in our tests a denser mesh raised one by half in one metal, and made a large imaginary one real in another.", "The remaining notes are on the crystal's structure and ground state.", "A real form can lie above another if it is made at high pressure or temperature. DFT can also misrank two forms, as r²SCAN puts rutile above anatase, and hcp Co above bcc."], "caution": "Some of these results are doubtful; see the notes after them.", "values": {"highest_mode_slope_cm-1_per_GPa": null, "highest_mode_gruneisen_parameter": null, "least_gruneisen_parameter_of_modes_from_50_cm-1": null, "modes": [{"frequency_cm-1": -26, "symmetry": "T1g", "allowed_in": "neither Raman nor infrared", "gruneisen_parameter": null, "slope_cm-1_per_GPa": null, "kinetic_energy_and_motion": "Nb 100%"}, {"frequency_cm-1": 97, "symmetry": "T2g", "allowed_in": "Raman", "gruneisen_parameter": null, "slope_cm-1_per_GPa": null, "kinetic_energy_and_motion": "Nb 100%"}, {"frequency_cm-1": 108, "symmetry": "A2g", "allowed_in": "neither Raman nor infrared", "gruneisen_parameter": null, "slope_cm-1_per_GPa": null, "kinetic_energy_and_motion": "Nb 100%"}, {"frequency_cm-1": 122, "symmetry": "T2u", "allowed_in": "neither Raman nor infrared", "gruneisen_parameter": null, "slope_cm-1_per_GPa": null, "kinetic_energy_and_motion": "Ge 56%, Nb 44%"}, {"frequency_cm-1": 141, "symmetry": "T1u", "allowed_in": "infrared", "gruneisen_parameter": null, "slope_cm-1_per_GPa": null, "kinetic_energy_and_motion": "Nb 71%, Ge 29%"}, {"frequency_cm-1": 151, "symmetry": "Eg", "allowed_in": "Raman", "gruneisen_parameter": null, "slope_cm-1_per_GPa": null, "kinetic_energy_and_motion": "Nb 100%"}, {"frequency_cm-1": 191, "symmetry": "T1u", "allowed_in": "infrared", "gruneisen_parameter": null, "slope_cm-1_per_GPa": null, "kinetic_energy_and_motion": "Ge 50%, Nb 50%; stretches Nb–Ge"}, {"frequency_cm-1": 203, "symmetry": "T2u", "allowed_in": "neither Raman nor infrared", "gruneisen_parameter": null, "slope_cm-1_per_GPa": null, "kinetic_energy_and_motion": "Nb 56%, Ge 44%; stretches Nb–Ge"}], "bulk_modulus_GPa": 181}, "structure": {"cell": {"a": 5.147}, "sites": [["Nb", "6c", 0.25, 0, 0.5], ["Ge", "2a", 0, 0, 0]], "relaxed_in": "r²SCAN", "starting_structure": "a calculated one from the Materials Project"}, "ground_state": {"method": "r²SCAN", "program": "dft", "energy_above_hull_meV_per_atom": 50, "magnetic_order": "ferromagnetic", "kind_of_order_is_decided_in_this_method": false}, "notes_on_the_results": {"notes": ["In frozen waves, with the same functional and other k-points, the mode nearest to the one at 26i cm⁻¹ lies at 5, so that frequency is doubtful.", "In frozen waves, with the same functional and other k-points, the mode nearest to the one at 108 cm⁻¹ lies at 121, so that frequency is doubtful.", "If it's really a metal, free electrons largely hide the infrared lines.", "An imaginary frequency means that in r²SCAN the crystal would distort along that vibration. Moving the atoms along the vibration at 26i cm⁻¹ would lower the space group to P4_2/m, R-3 or C2/c, or further, depending on how its components are combined.", "No shift counts as a value, since the structure is unstable as calculated.", "In its harmonic spectrum, by frozen waves, a mode at Γ or on the zone's boundary is too soft, beside the calculation's noise, to be sure of its frequency or that it's real. r²SCAN can invent an imaginary mode in a magnetic metal: in our test it gave a stable ferromagnet (hcp Co) a large one, in two programs.", "The remaining notes are on the crystal's structure and ground state.", "Another structure of this formula, one from the Materials Project in space group P4_2/n, lies 42 meV per atom below the crystal.", "The magnetic order is undecided, since the lowest states are too close to rank with confidence. DFT often gives a metal weak moments that the real one lacks, so this one's may not be real."]}, "run_times": {"this_property": ["r²SCAN relaxation in a fixed cell, 3 runs (8 atoms, 686 k-points, spin-polarised, 1 step): 9 to 10 s each on 16 vCPUs (AMD EPYC), summing to 29 s.", "r²SCAN finite-difference Γ-point phonons with their ground state, 3 runs (8 atoms, 686 k-points, spin-polarised): 83 s to 1.9 min each on 16 vCPUs (AMD EPYC), summing to 5.0 min.", "Together these used 87 vCPU-minutes."]}}